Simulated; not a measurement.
{"formula": "Sr6In2Ga", "space_group": "Fmmm", "property": "optical response and colour of a metal", "method": {"name": "r²SCAN", "program": "dft", "known_error": "In our tests on 21 metals, its reflectance near 633 nm missed the measured one by 4 percentage points in the median, but by 19 to 28 in copper, TiN and AuAl₂, and in an earlier test by 38 in VN."}, "notes": ["The spectrum is that of independent particles, without local fields or spin–orbit coupling. The free electrons' damping isn't calculated, but taken as 0.1 eV. The transitions between bands are smeared by 0.1 eV, and their lifetimes, which would smooth peaks and dips, are left out.", "A reflectance is a flat surface's at normal incidence, and the colour is that of its mirror reflection in daylight. They and ε are means over polarisations. The film is free-standing and has that mean ε, and the sunlight is AM1.5G. The sphere is far smaller than the wavelength, and a value for a range is a mean over photon energy.", "Local fields would change ε most for light polarised perpendicular to its layers.", "The lowest plasmon is taken as the first energy at which ε₁ rises through zero with an ε₂ under 2, or under 5 if that zero is sharp. The strongest peak of energy loss can lie far higher. Over 8 eV ε₁ often grazes zero, so the plasmon can be many eV wide, and another zero could have counted. Its energy hasn't been tested against measurement."], "structure": {"cell": {"a": 5.72, "b": 14.574, "c": 17.175}, "sites": [["Sr", "8h", 0, 0.372, 0], ["Sr", "16m", 0, 0.1336, 0.1621], ["In", "8i", 0, 0, 0.3291], ["Ga", "4a", 0, 0, 0]], "relaxed_in": "r²SCAN", "starting_structure": "a calculated one from the Alexandria database"}, "values": {"unscreened_plasma_energy_of_free_electrons_eV": 3.76, "least_unscreened_plasma_energy_over_polarisations_eV": 3.65, "polarisation_of_plasmon_and_onset": "none, as they are those of the mean ε", "lowest_plasmon_eV": 9.43, "interband_onset_eV": null, "reflectance_percent": {"450 nm": 44, "550 nm": 61, "633 nm": 67, "650 nm": 68}, "permittivity_at_633_nm": {"ε1": -7.9, "ε2": 6.8}, "interband_ε2": {"0.5 eV": 49, "0.75 eV": 39, "1 eV": 25, "1.25 eV": 17, "1.5 eV": 12, "2 eV": 6.2, "3 eV": 4.1, "5 eV": 3.3}, "plasmonic_quality_−ε1/ε2_at_633_nm": 1.2, "colour_CIELAB": {"L*": 82, "a*": 0, "b*": 18, "C*": 18}, "sunlight_absorbed_by_an_opaque_piece_percent": 36, "daylight_through_a_10_nm_film_percent": 56, "width_of_hyperbolic_range_eV": 0.0, "absorption_of_a_small_sphere_in_water_um2_per_um3": {"400 to 700 nm": 48, "700 to 1350 nm": 6.9}, "mean_interband_ε2_from_800_to_2500_nm": 28}, "ground_state": {"method": "r²SCAN", "program": "dft", "energy_above_hull_meV_per_atom": 62, "magnetic_order": "none"}, "notes_on_the_results": {"notes": ["The free electrons' plasma energy is 3.76 eV (3.8 along a, 3.8 along b and 3.7 along c). With the transitions between bands, the lowest plasmon lies at 9.43 eV, where the mean ε₁ rises through zero and ε₂, with the free electrons' part, is 0.39.", "Up to 8 eV, the mean ε₂ of the transitions between bands has a local peak of 2.4 at 6.3 eV. It is already over 1 at 0.3 eV, the lowest energy that is looked at, so no onset is given. A clear window, in which it stays under 1 just above the plasmon, is looked for only where the plasmon lies under 5 eV.", "At 633 nm, depending on the polarisation, it reflects 68% along a, 66% along b and 68% along c, a contrast of 2 points.", "Between 0.5 and 5 eV, a small sphere of it in water absorbs with its most prominent peak at 2.80 eV, where its cross-section for each volume is 66 μm² per μm³ and ε is −2.5 + 3.6i for the polarisation that absorbs most. By 5 eV that cross-section has risen further, to 94. The sphere's plasmon needs ε₁ near −3.5 and a small ε₂.", "From 4.82 eV to 5.17 eV, ε₁ is negative for one polarisation and positive for another. But to count as hyperbolic it has to be larger in size than ε₂ in both, and no such range is 0.05 eV wide. Within that stretch it comes nearest at 4.96 eV, where ε is −1.1 + 3.4i along a, 0.20 + 3.1i along b and −0.95 + 3.3i along c."]}, "run_times": {"this_property": ["r²SCAN single point with independent-particle optics (9 atoms, 192 k-points, 176 bands, k·p interpolation between the k-points): 2.7 min on 4 vCPUs (AMD EPYC)."]}}